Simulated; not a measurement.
{"formula": "Zr3Fe8Ir", "space_group": "R3m", "property": "magnetocrystalline anisotropy and orbital moments", "method": {"name": "r²SCAN with spin–orbit coupling, in the projected form, by second variation, summed by tetrahedra, without the spins' canting", "program": "dft", "known_error": "On 20 ferromagnetic metals in our tests, given their measured structures and orders, it had the measured easy direction for 16 and the anisotropy constant within a factor of two for 10, but another order can reverse its sign. r²SCAN has no unique form for spins that can tilt. On 60 random magnets with small cells, in the DFT code but with smearing, older PAW data and coarser k-meshes, the spin–orbit part in its multicollinear form, which we trust less, differed from the projected form's by a median of 21%, and had the other sign for 6."}, "notes": ["The anisotropy field is 2K/M, the magnetic hardness is √(K/μ₀M²), and the bound on the energy product is for a coercivity as large as that field.", "With so heavy an element, second variation can be a third off a self-consistent result.", "The anisotropy is for 0 K, and includes the dipolar energy. We haven't tested the orbital moments against measurements.", "An element's sites are numbered as they come in the structure.", "The remaining notes are on the crystal's structure and ground state.", "r²SCAN puts the magnetic metals Cr, Fe and Co too low in energy beside many of their compounds, so one that has been made can seem unstable, most of all where that element is among its competing phases.", "The magnetic orders were compared without spin–orbit coupling, which is strong on Ir, and can change which is lowest.", "r²SCAN can give a metal moments that are too large, or that the real one lacks, and can choose the wrong order."], "structure": {"cell": {"a": 4.944, "c": 24.284}, "sites": [["Zr", "3a", 0, 0, 0], ["Zr", "3a", 0, 0, 0.1285], ["Zr", "3a", 0, 0, 0.5102], ["Fe", "3a", 0, 0, 0.3167], ["Fe", "3a", 0, 0, 0.8168], ["Fe", "9b", 0.1669, 0.8331, 0.3994], ["Fe", "9b", 0.1673, 0.8327, 0.901], ["Ir", "3a", 0, 0, 0.6309]], "relaxed_in": "r²SCAN", "starting_structure": "a calculated one from the Alexandria database"}, "values": {"anisotropy_constant_MJ_per_m3": 4.02, "anisotropy_energy_meV_per_magnetic_atom": 0.54, "easy_axis": "c", "direction_is_clear_of_the_k_point_error": true, "anisotropy_field_T": 8.3, "magnetic_hardness_parameter": 1.85, "bound_on_the_energy_product_kJ_per_m3": 293, "spin_magnetisation_T": 1.21, "orbital_moments_μB": {"spins along c": {"Zr1": -0.054, "Zr2": -0.024, "Zr3": -0.011, "Fe1": 0.114, "Fe2": 0.05, "Fe3": 0.051, "Fe4": 0.068, "Ir": 0.192}, "spins along a": {"Zr1": -0.024, "Zr2": -0.021, "Zr3": -0.023, "Fe1": 0.067, "Fe2": 0.045, "Fe3": 0.06, "Fe4": 0.065, "Ir": 0.173}}}, "ground_state": {"method": "r²SCAN", "program": "dft", "energy_above_hull_meV_per_atom": 57, "magnetic_order": "ferrimagnetic"}, "notes_on_the_results": {"notes": ["Spin–orbit coupling is added to the collinear state by second variation. In r²SCAN the spin moments within atomic spheres are Zr1 −0.46, Zr2 −0.70, Zr3 −0.55, Fe1 2.77, Fe2 2.56, Fe3 2.59, Fe4 2.64, Ir 0.82 μB. The magnetic atoms are taken to be those of Fe1, Fe2, Fe3 and Fe4.", "The easy axis is c. Spins at right angles to it, along a, cost 0.54 meV per magnetic atom more, so K = 4.02 MJ/m³, to within about 0.36 from the k-points and how they are summed.", "In meV per magnetic atom, the energy along a less that along c is made of +0.44 from spin–orbit coupling in second variation with smearing, +0.10 from removing the smearing and +0.00 from the dipolar fields between the atoms (without a sample's shape). Half the change in each element's spin–orbit energy is Zr +0.02, Fe +0.07, Ir +0.33. That splits what two elements cause together equally between them, and would add up to the first part if second order were exact.", "Orbital moments are means over a site's atoms, projected on orthogonalised (Löwdin) atomic orbitals, in second variation, and positive where parallel to the atom's spin.", "The dipolar part is summed over the spin density of the run without spin–orbit coupling. It leaves out each atom's field on itself, taking an atom to be all the points that lie nearest to it.", "In its projected form, r²SCAN sees the spin density only along the direction that is being tested, so a tilt of the spins away from that direction has no exchange field. Symmetry lets the spins cant when they lie along some of these directions. The projected form leaves out the energy of that canting, which can exceed the whole anisotropy, and reverse its sign.", "The finest k-mesh has 6,912 points. The directions' energies are summed on it by tetrahedra, which have no smearing but converge more slowly with the k-mesh. The density, the spin and orbital moments and the elements' shares have a Gaussian smearing of 0.1 eV. The PAW data and the cutoff, of 627 eV, are the defaults of the DFT code."]}, "run_times": {"this_property": ["r²SCAN single point (12 atoms, 256 k-points, spin-polarised): 32 s on 8 vCPUs (Intel Xeon).", "NumPy and SciPy, dipolar sum over the spin density: 5 s on 8 vCPUs (Intel Xeon).", "r²SCAN single point with force-theorem magnetic anisotropy, continued from the converged state, 2 runs (12 atoms, 256 k-points, spin-polarised): 4.0 min (2,048-point k-mesh for the non-self-consistent bands) and 11 min (6,912-point k-mesh for the non-self-consistent bands) on 8 vCPUs (Intel Xeon).", "Together these used 2.0 vCPU-hours."]}}